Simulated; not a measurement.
{"defect": "O in place of N", "place": "0.8 Å from the electrode's outer plane at interface 1", "stack": "monoclinic HfO₂(001) between TiN(111) electrodes", "series": ["The electrode's outermost N site at interface 1, in a stack of monoclinic HfO₂(001) between TiN(111) electrodes, by what takes it", "O in place of N, in a stack of monoclinic HfO₂(001) between TiN(111) electrodes, by its depth"], "model": "The clean cell has 356 atoms and an area of 159 Å², with sides of 15.3 and 10.4 Å. It repeats the electrode and the oxide with no vacuum, so it's a shorted capacitor with two interfaces, whose outer planes of metal are 18.3 Å apart. The electrode is 7 atomic planes of rock-salt TiN(111), ending in Ti. It's strained by +2.5% and 0.0% in the plane, to fit the oxide, which has r²SCAN's lattice. The oxide has its exact formula, with no further oxygen for the electrode. From interface 1 to 2, its planes of 12 cations have 12, 24, 24, 24, 24, 24 and 12 O atoms before, between and after them. The learned potential PET-MAD annealed its faces from 2200 K, with springs that kept the electrode whole and the layers from mixing. r²SCAN took the lowest of 3 such stacks, tried 28 local disturbances on it (none of the last round lowered it by over 0.06 eV), and relaxed its atoms and period. It is one model, and a real interface has many structures.", "method": "Plane-wave PAW DFT, with waves that fade out about a cutoff of 510 eV and end at 561, a shifted 2×2×1 k-mesh and 0.2 eV of Gaussian smearing, extrapolated to none. The meta-GGA r²SCAN relaxed all the atoms. The screened hybrid HSE06, the meta-GGA LAK and the GGA PBEsol are single points on its structures. Each functional's last run had a search for lower electronic states, and a free spin unless a note says otherwise. A hybrid gives the oxide the widest gap of these, and is the least suited to the metal. The learned potential PET-MAD relaxed 11 starts at this site. r²SCAN relaxed 2 of the resulting forms. Before r²SCAN's lowest form was chosen, another learned potential relaxed 64 distortions of the best so far, and r²SCAN relaxed 1 of the new forms that it gave. The lattice is the clean stack's. Every formation energy includes r²SCAN's step to a 4×4×1 mesh, which is +0.02 eV. The oxide's band edges are its bulk's in the same functional, lined up by the potential at its inner atoms. The cell is neutral, so any charge on the defect comes from the electrodes, whose Fermi level sets it. Every value is for this cell's 6.3 × 10¹³ defects per cm², with no correction to a lone defect. Inside the oxide that density favours smaller charges, lowers a positive defect's levels and raises a negative one's. No value has vibrations or temperature.", "known_errors": "Against 10 measured barriers for electrons, in stacks with stoichiometric interfaces, HSE06 was 1.34 eV off on average (42% of their size), mostly too low. That failed our check, as it did no better between like cases than predicting no change. Against 8 measured barriers for electrons, in stacks with oxidised interfaces, HSE06 was 0.80 eV off on average (25% of their size), mostly too low. That failed our check, as it did no better between like cases than predicting no change. A defect's shift of the barrier had the measured sign in 9 of 9 cases in HSE06, as a median over sites, though 7 of those medians were under 0.1 eV. No formation energy or size of a shift was checked. Where this model's barriers differ from a real gate's, a defect inside the oxide can take another charge there, and its energy differs by about its charge times that. In r²SCAN, doubling the cell's area (at one k-point) lowered the formation energies of charged defects inside the oxide by 0.07 to 0.21 eV in HfO₂ (four cases, averaging 3.5% of their mean size) and by 0.4 to 0.5 eV in SiO₂ (three, 23%). It moved two in amorphous Al₂O₃ by −0.1 and +0.7 eV, the second of which had rebuilt the small cell's glass, and two at an interface by up to 0.06 eV. A harder search, from other random starts, agreed within 0.02 eV in 22 of 23 sampled cases, and lowered one O vacancy in a glass by 1.4 eV (23%). Both used only PET-MAD. Further starts from another learned potential lowered 5 of 50 cases by over 0.1 eV, by a median of 0.4 eV (19%) and up to 4.8, and the method says whether this case had those. No search annealed, so a lower form can still be missed, above all in a glass.", "notes": ["In PBEsol the oxide's inner atoms hold a little charge at the Fermi level, in the tails of the electrode's states or in states of their own.", "In HSE06 the spins of far atoms differ from the clean stack's, which adds noise to that energy."], "conventions": "A formation energy exchanges atoms with O₂ molecules and N₂ molecules. Edges and peaks count from the Fermi level, and the near atoms' places from the defect, with z rising through the oxide from interface 1 to 2. The barrier runs from the Fermi level to the oxide's conduction edge. The bands' shift fades towards a far electrode because the two are shorted. The barrier's shift follows that of the bands back to the nearer interface, and a positive one raises the electrode's effective work function.", "the_site_in_the_clean_stack_in_r²SCAN": [{"atom": "N101", "bonds_angstrom": ["Ti 2.05", "Ti 2.07", "Ti 2.10", "Ti 2.11", "Ti 2.11", "Ti 2.15"], "bader_charge": -1.9}], "electron_barrier_of_the_clean_interface_eV": {"HSE06": 0.73, "LAK": 0.58, "r²SCAN": 0.5, "PBEsol": 0.34}, "agreement_of_the_functionals": {"formation_energy": "the same sign in all, with a spread of 0.39 eV, or 30% of its mean size", "shift_of_the_barrier": "the same sign in all, with a spread of 0.03 eV, or 39% of its mean size"}, "relaxed_structure": {"r²SCAN": {"bonds_angstrom": {"O357": {"Ti121": 1.91, "Ti122": 1.97, "Ti138": 2.01, "Hf154": 2.06}}, "new_bonds_between_host_atoms_angstrom": {"O142–Hf161": 2.18}, "broken_bonds_angstrom": {"Ti121–O142": 3.07, "Ti138–O148": 2.83}, "largest_move_of_a_host_atom_angstrom": {"within 5 Å": 0.74, "beyond": 0.09}, "near_atoms_angstrom": {"O357": [0.0, 0.0, 0.0], "Ti121": [0.16, -1.72, -0.81], "Ti122": [1.57, 0.98, -0.7], "Ti138": [-1.51, 0.97, -0.91], "Hf154": [-0.83, 0.34, 1.86], "O148": [0.44, 2.18, 0.75], "O142": [-2.26, -0.72, 0.79], "O166": [0.34, -1.2, 2.44], "O147": [0.23, -3.34, 0.57], "N120": [-1.45, -2.4, -1.94], "Ti137": [-2.97, -1.53, -0.9], "N104": [1.63, -2.47, -1.96], "Hf159": [1.95, -2.32, 1.87], "Ti125": [3.14, -1.56, -0.79], "Ti99": [-1.52, -0.69, -3.21], "Ti123": [0.05, 3.55, -0.78], "N117": [-3.07, 0.23, -1.93]}}}, "other_minima_without_the_electronic_search": {"r²SCAN": [{"eV_higher": 0.03, "bonded_to": "six Ti"}, {"eV_higher": 0.96, "bonded_to": "three Ti and one Hf"}]}, "electrons": {"HSE06": {"oxide_edges_nearest_the_defect_in_the_clean_stack_eV": {"valence": -4.95, "conduction": 0.73}, "bader_charges": {"O357": -1.41, "Ti121": 1.57, "Ti122": 1.59, "Ti138": 1.19, "Hf154": 2.59}, "their_changes_from_the_clean_stack": {"Ti121": 0.11, "Ti122": -0.04, "Ti138": -0.33, "Hf154": 0.01}, "spin_on_the_near_atoms_muB": 0.35, "shift_of_the_oxide's_bands_eV_by_distance_from_that_interface": {"4 Å": 0.06, "7 Å": 0.06, "9 Å": 0.05, "12 Å": 0.04, "14 Å": 0.02}}, "LAK": {"oxide_edges_nearest_the_defect_in_the_clean_stack_eV": {"valence": -4.22, "conduction": 0.58}, "bader_charges": {"O357": -1.38, "Ti121": 1.59, "Ti122": 1.6, "Ti138": 1.2, "Hf154": 2.59}, "their_changes_from_the_clean_stack": {"Ti121": 0.14, "Ti122": -0.06, "Ti138": -0.36, "Hf154": 0.0}, "spin_on_the_near_atoms_muB": 0.35, "shift_of_the_oxide's_bands_eV_by_distance_from_that_interface": {"4 Å": 0.05, "7 Å": 0.06, "9 Å": 0.04, "12 Å": 0.03, "14 Å": 0.02}}, "r²SCAN": {"oxide_edges_nearest_the_defect_in_the_clean_stack_eV": {"valence": -4.09, "conduction": 0.5}, "bader_charges": {"O357": -1.37, "Ti121": 1.53, "Ti122": 1.56, "Ti138": 1.16, "Hf154": 2.54}, "their_changes_from_the_clean_stack": {"Ti121": 0.1, "Ti122": -0.04, "Ti138": -0.34, "Hf154": 0.01}, "spin_on_the_near_atoms_muB": 0.01, "shift_of_the_oxide's_bands_eV_by_distance_from_that_interface": {"4 Å": 0.05, "7 Å": 0.05, "9 Å": 0.04, "12 Å": 0.03, "14 Å": 0.02}}, "PBEsol": {"oxide_edges_nearest_the_defect_in_the_clean_stack_eV": {"valence": -3.63, "conduction": 0.34}, "bader_charges": {"O357": -1.33, "Ti121": 1.45, "Ti122": 1.49, "Ti138": 1.12, "Hf154": 2.42}, "their_changes_from_the_clean_stack": {"Ti121": 0.07, "Ti122": -0.03, "Ti138": -0.29, "Hf154": 0.01}, "spin_on_the_near_atoms_muB": 0.0, "shift_of_the_oxide's_bands_eV_by_distance_from_that_interface": {"4 Å": 0.04, "7 Å": 0.05, "9 Å": 0.03, "12 Å": 0.03, "14 Å": 0.01}}}, "run_times": ["search of the defect's forms with the learned potential PET-MAD (356 atoms): 255 s on 16 vCPUs (AMD EPYC).", "relaxation with r²SCAN, 4 runs (356 atoms): 173 to 2,091 s each on 32 vCPUs (AMD EPYC, Intel Xeon).", "single point with r²SCAN, 2 runs (356 atoms): 2,121 to 2,931 s each on 32 vCPUs (AMD EPYC).", "relaxations with a learned potential, and not DFT (356 atoms): 15 s on one shared H100.", "single point with r²SCAN, 2 runs (356 atoms): 124 to 140 s each on one H200.", "single point with HSE06, 2 runs (356 atoms): 1,804 to 3,213 s each on one H200.", "single point with LAK, 2 runs (356 atoms): 3,748 to 3,915 s each on 32 vCPUs (AMD EPYC).", "single point with PBEsol, 2 runs (356 atoms): 675 to 1,046 s each on 32 vCPUs (AMD EPYC)."]}